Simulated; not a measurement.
{"formula": "K3Ge(OH)S3·H2O", "space_group": "P-1", "property": "point defect", "of": {"defect": "Co on Ge's site"}, "method": {"name": "HSE06 supercell at one k-point, with the atoms held where r²SCAN left them after a search in PBEsol, and corrected for its size", "program": "VASP 6.6.1, with our DFT code for the band gap and the permittivities, and pydefect 0.10.1 for the correction", "known_error": "Twelve levels of V to Ni in five semiconductors, none an oxide or halide, lay 0.2 eV too near the valence band on average and up to 0.75."}, "notes": ["Charges from +3 to −3 were calculated, in a supercell of 72 atoms whose images lie 11.6 Å apart. There, at one mean-value k-point, away from Γ, VASP relaxed 39 defect structures with PBEsol, and then, with r²SCAN, the best at each charge that the defect held. A relaxation stops, often at its first step in the second functional, once it is predicted to gain under 4 meV more in the first or 8 meV in the second, and that gain is counted. One that runs out of steps may have up to 50 meV left. The size correction (after Kumagai and Oba) uses a static permittivity of 6.3 to 11.6 by axis.", "Where Co has a partly filled d or f shell, its levels are less sure, since its structures and spins come from semilocal functionals, and a hybrid too can misplace such a shell.", "Only the nearest neighbours are listed, so longer bonds may be left out.", "The remaining notes are on the crystal's structure and ground state.", "The gap in r²SCAN is typically 20 to 30% too narrow, by our tests."], "caution": "Some of these results are doubtful; see the notes after them.", "values": {"host_band_gap_eV": 4.28, "stable_charges": [1, 0, -1, -2], "further_charges_may_be_stable": true, "transition_levels": [{"charges": "+1/0", "above_valence_band_eV": 0.26, "below_conduction_band_eV": 4.01}, {"charges": "0/-1", "above_valence_band_eV": 1.32, "below_conduction_band_eV": 2.96}, {"charges": "-1/-2", "above_valence_band_eV": 2.71, "below_conduction_band_eV": 1.57}]}, "structure": {"cell": {"a": 6.683, "b": 7.471, "c": 10.013, "alpha": 87.54, "beta": 82.14, "gamma": 69.63}, "sites": [["K", "2i", 0.1111, 0.3785, 0.2272], ["K", "2i", 0.2524, 0.7367, 0.4432], ["K", "2i", 0.2597, 0.8573, 0.0594], ["Ge", "2i", 0.3062, 0.1111, 0.7253], ["O", "2i", 0.3997, 0.0032, 0.2915], ["O", "2i", 0.4577, 0.5071, 0.2101], ["H", "2i", 0.3556, 0.0796, 0.3751], ["H", "2i", 0.4365, 0.4328, 0.8279], ["H", "2i", 0.4462, 0.6199, 0.7652], ["S", "2i", 0.1645, 0.8863, 0.7432], ["S", "2i", 0.2293, 0.2967, 0.5506], ["S", "2i", 0.2292, 0.271, 0.9148]], "relaxed_in": "r²SCAN", "starting_structure": "a calculated one from the Materials Project"}, "ground_state": {"method": "r²SCAN", "program": "our DFT code", "energy_above_hull_meV_per_atom": 0, "magnetic_order": "none"}, "notes_on_the_results": {"notes": ["VASP then ran HSE06 on six of the defect's structures and on the perfect cell, with the atoms held. Those are the states that were stable in r²SCAN or might become so, with any other spin that lay lowest in PBEsol but that neither of the two could hold, and the hybrid hasn't tested any other charge. The valence-band top is the perfect cell's highest level, moved by r²SCAN's step from its k-point to the true top, and the gap of 4.3 eV is HSE06's by our DFT code.", "As the Fermi level rises through the gap, the defect's charge goes from +1 to 0, then −1, then −2. (+1/0) lies 0.26 eV above the valence-band top and 4.01 eV below the conduction-band bottom. (0/−1) lies 1.32 eV above the valence-band top and 2.96 eV below the conduction-band bottom. (−1/−2) lies 2.71 eV above the valence-band top and 1.57 eV below the conduction-band bottom.", "Counting from the valence-band top, the study from r²SCAN's energies, in the same gap, has (+1/0) at 0.68 eV; (0/−1) at 1.81 eV; (−1/−2) at 3.13 eV.", "At a charge of −1, with four unpaired electrons and 80% of the atoms' spin on one Co, it has 1 O at 1.92 Å and 3 S at 2.25 Å, where Ge had 1 O at 1.84 Å and 3 S at 2.19 Å. At a charge of −2, with three unpaired electrons and 93% of the atoms' spin on one Co, it has 1 O at 1.98 Å, 3 S at 2.32 Å and 1 H at 2.39 Å, where Ge had 1 O at 1.84 Å, 3 S at 2.19 Å and 1 H at 2.33 Å. At a charge of 0, with five unpaired electrons and 69% of the atoms' spin on one Co, it has 1 O at 1.89 Å and 3 S at 2.18 Å, where Ge had 1 O at 1.84 Å and 3 S at 2.19 Å. At a charge of +1, it has 1 O at 1.76 Å and 3 S at 2.05 to 2.07 Å, where Ge had 1 O at 1.84 Å and 3 S at 2.19 Å.", "At a charge of +3 the run of a structure that isn't among the stable ones in r²SCAN didn't finish soundly, and is left out.", "In the study in r²SCAN, the last hole at a charge of +1 is bound hardly more deeply, if at all, than one that traps itself in the perfect crystal, which gains 0.66 eV with its self-interaction avoided. So it may belong or pass to the host, and that charge may not be stable. HSE06 often makes so wide a gap too narrow, by a few tenths of an eV or, in the widest, by over 2 eV, so levels may lie further from one edge or both than is given, and one just inside the true gap may be missed."]}, "run_times": {"this_property": ["Our DFT code, r²SCAN single point (24 atoms, 24 k-points): 13 s on 4 vCPUs (Intel Xeon).", "Our DFT code, HSE06 single point (24 atoms, 12 k-points): 52 s on 16 vCPUs (AMD EPYC).", "Our DFT code, r²SCAN single point with band energies (24 atoms, 48 k-points, bands at 4 k-points): 10 s on 16 vCPUs (Intel Xeon).", "Our DFT code, r²SCAN DFPT Γ-point phonons, permittivity and Born charges with their ground state (24 atoms, 24 k-points, further k-points of its own for the field's response): 80 s on 16 vCPUs (Intel Xeon).", "pydefect, finite-size charge corrections, 49 runs: 2 to 4 s each on 4 vCPUs, summing to 2.0 min.", "Its runs, timed or not, include those on the perfect crystal, and the semilocal search for the defect's structures."]}}